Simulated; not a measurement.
{"formula": "Ca6TiO8", "space_group": "Fm-3m", "property": "lattice thermal conductivity", "of": {"temperature_K": 300}, "method": {"name": "the phonons' Boltzmann equation with three-phonon, four-phonon and isotope scattering, and wave-like tunnelling between branches, on forces from r²SCAN", "program": "The DFT code, phono3py 4.13 and FourPhonon 1.3, with our own scripts for the force constants", "known_error": "In our test of r²SCAN near 300 K on 44 crystals that are bonded in three dimensions, it lay typically 13% above single crystals' measured values and 50% above polycrystals', and one in ten was off by a factor of 2."}, "notes": ["The crystal is taken as perfectly ordered, and any mixing of its elements on one kind of site, as in a solid solution, would usually lower the conductivity, and greatly if their masses differ widely.", "The conductivity is a mean over directions, for the perfect lattice as it is at 0 K, whether or not that survives to this temperature.", "The force constants were fitted to the forces in 42 randomly displaced supercells, with Born charges found by perturbation theory with r²SCAN.", "The strongest bonds set the cubic forces' share, which says little of a loosely held atom.", "The carriers' medians are weighted by the heat that each mode carries, and that of the free path needn't be the product of the other two. These medians follow whichever modes still carry the heat, so more scattering can raise them.", "Branches are counted from the lowest at each wavevector.", "The phonons' mesh has 729 wavevectors, and a listed mode's share of the heat is that of all its equivalent wavevectors together. The modes nearest Γ also stand for the longer waves that the mesh misses, so their shares, and those of the lowest frequencies, depend on the mesh.", "Tunnelling between branches is in the conductivity, and is left out of the shares of the heat and of the medians.", "The grains' walls are taken to scatter every phonon.", "An element's sites are numbered in the order in which the structure lists them.", "Wavevectors q are in the reciprocal axes of the conventional cell.", "The remaining notes are on the crystal's structure and ground state.", "In a wide-gap oxide of Ti, V, Nb, Ta, Mo or W, the gap in r²SCAN is typically 0 to 15% below the measured edge of absorption, by our tests."], "values": {"conductivity_W_per_m_K": 8.0, "isotopically_pure_conductivity_W_per_m_K": 8.0, "conductivity_in_100_nm_grains_W_per_m_K": 5.0, "frequency_below_which_heat_is_carried_in_100_nm_grains_cm-1": {"50%": 106, "90%": 267}, "percent_of_heat_by_the_lowest_three_branches_in_100_nm_grains": 68, "lattice_thermal_diffusivity_mm2_per_s": 3.3, "isochoric_heat_capacity_MJ_per_m3_K": 2.42, "heat_carriers": {"median_free_path_nm": 56, "median_speed_km_per_s": 4.5, "median_lifetime_ps": 10, "percent_of_heat_capacity_that_carries_half_the_heat": 0.59}, "frequency_below_which_heat_is_carried_cm-1": {"50%": 81, "90%": 230}, "percent_of_heat_by_frequency_cm-1": {"0 to 50": 16, "50 to 100": 44, "100 to 150": 21, "150 to 200": 6, "200 to 250": 6, "250 to 300": 3, "over 300": 4}, "percent_of_heat_by_branch": {"1": 26, "2": 28, "3": 26, "4": 1, "5": 1, "6": 3, "7 to 45": 15}, "modes_that_carry_the_most_heat": [{"branch": 3, "at": "q = (1/9, 1/9, 1/9)", "equivalent_wavevectors": 8, "frequency_cm-1": 55, "speed_km_per_s": 8.0, "lifetime_ps": 36, "percent_of_heat": 12.0}, {"branch": 2, "at": "q = (2/9, 0, 0)", "equivalent_wavevectors": 6, "frequency_cm-1": 37, "speed_km_per_s": 4.6, "lifetime_ps": 62, "percent_of_heat": 4.9}, {"branch": 1, "at": "q = (2/9, 0, 0)", "equivalent_wavevectors": 6, "frequency_cm-1": 37, "speed_km_per_s": 4.6, "lifetime_ps": 62, "percent_of_heat": 4.9}, {"branch": 1, "at": "q = (2/9, 2/9, 0)", "equivalent_wavevectors": 12, "frequency_cm-1": 53, "speed_km_per_s": 4.7, "lifetime_ps": 33, "percent_of_heat": 4.5}, {"branch": 1, "at": "q = (1/3, 1/9, 1/9)", "equivalent_wavevectors": 24, "frequency_cm-1": 60, "speed_km_per_s": 4.3, "lifetime_ps": 17, "percent_of_heat": 3.6}, {"branch": 1, "at": "q = (1/9, 1/9, 1/9)", "equivalent_wavevectors": 8, "frequency_cm-1": 33, "speed_km_per_s": 4.7, "lifetime_ps": 28, "percent_of_heat": 3.3}, {"branch": 2, "at": "q = (1/9, 1/9, 1/9)", "equivalent_wavevectors": 8, "frequency_cm-1": 33, "speed_km_per_s": 4.7, "lifetime_ps": 28, "percent_of_heat": 3.3}, {"branch": 2, "at": "q = (1/3, 1/9, 1/9)", "equivalent_wavevectors": 24, "frequency_cm-1": 62, "speed_km_per_s": 4.6, "lifetime_ps": 13, "percent_of_heat": 3.2}], "heat_capacity_weighted_anharmonic_linewidth_percent_of_frequency": 2.1, "cubic_forces_at_classical_thermal_displacements_percent_of_harmonic": 14, "four_phonon_percent_of_heat_carrying_phonons_scattering": 4, "tunnelling_percent_of_conductivity": 7}, "structure": {"cell": {"a": 9.416}, "sites": [["Ca", "24d", 0, 0.25, 0.25], ["Ti", "4a", 0, 0, 0], ["O", "8c", 0.25, 0.25, 0.25], ["O", "24e", 0.2131, 0, 0]], "relaxed_in": "r²SCAN", "starting_structure": "a calculated one from the Alexandria database"}, "ground_state": {"method": "r²SCAN", "program": "dft", "energy_above_hull_meV_per_atom": 15, "magnetic_order": "none"}, "notes_on_the_results": {"notes": ["The conductivity would be 4% higher without four-phonon scattering, and unchanged in the relaxation-time approximation.", "Our own correction for the longest sound waves, which phono3py's mesh samples poorly, gives 14% of the conductivity.", "Tunnelling isn't calculated again for the mean values without four-phonon scattering, with one isotope of each element and in grains, but is held at 0.53 W/(m K).", "By the fitted force constants, the lowest optical mode at Γ is 131 cm⁻¹, with 97% of its kinetic energy on Ca; and the lowest mode of the waves that double the cell, at L, is 111 cm⁻¹, moving the atoms mostly across the wavevector, with 65% of its kinetic energy on Ca, 20% on O (16% on O2) and 15% on Ti.", "A separate calculation of its harmonic spectrum, by frozen waves, found no imaginary mode at its own wavevectors."]}, "run_times": {"this_property": ["Drawing of randomly displaced supercells: 1 s on 4 vCPUs (AMD EPYC).", "r²SCAN single point, 16 runs: from 17 s (45 atoms, 4 k-points) to 34 s (45 atoms, 2×2×2 k-mesh) on 4 vCPUs (AMD EPYC), summing to 6.3 min.", "r²SCAN single point, 30 runs: from 10 s (60 atoms, 2×2×2 k-mesh) to 38 s (75 atoms, 2×2×2 k-mesh) on 16 vCPUs, summing to 8.1 min.", "r²SCAN DFPT permittivity and Born charges with their ground state (15 atoms, 4×4×4 k-mesh, further k-points of its own for the field's response): 10 s on 16 vCPUs (AMD EPYC).", "phono3py and FourPhonon, phonon Boltzmann transport with three-phonon scattering and randomly sampled four-phonon processes, after a fit of force constants to given forces (15 atoms, 729 three-phonon q-points): 2.5 min on 16 vCPUs (AMD EPYC).", "Together these used 3.3 vCPU-hours."]}}